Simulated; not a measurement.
{"material": "FeAl on ZnO(0001)", "family": "contacts to zinc oxide and gallium oxide", "design": {"semiconductor": "ZnO", "face": "(0001)", "contact": "FeAl"}, "method": "Our DFT code. The contact is strained by up to 7% to fit the semiconductor's face, in up to eight orientations. For each, the learned potential PET-MAD searches where the two crystals end and how their outer atoms lie. Cells are ranked by its interface energy plus its energy for straining 1 nm of the contact. The lowest four, of those within 0.4 J/m² of the lowest, are relaxed in r²SCAN with PAW at 480 eV. Each alternates semiconductor and contact, with no vacuum and two interfaces, which are searched separately. Unless the face is polar, its barrier is the mean of the two. The electrostatic potential in the semiconductor's middle places the bulk's HSE06 band edges against r²SCAN's Fermi level, and the result is the mean over the cells. A cell's k-mesh is shifted to leave out the zone's centre and its other high-symmetry points, so that r²SCAN's narrow gap holds the Fermi level back less. VASP supplied the edges' small steps from the k-mesh to the true extrema, and the valence edge's rise by spin–orbit coupling.", "check_against_measurements": {"summary": "This method failed its comparison with measurements on such contacts. Against published electron barriers of 28 contacts on ZnO and β-Ga₂O₃, it was 0.57 eV off (root mean square), and 0.28 eV too low on average. The difference between two contacts was 0.75 eV off, which is worse than the 0.25 eV of predicting none, as it makes barriers vary with the metal far more than measured ones do. Compounds and interface energies are unchecked. That comparison came before the search was made to favour stoichiometric faces, and a rerun of most of its cases was still worse than predicting none. The calculated gaps of ZnO and β-Ga₂O₃ are only 2.50 and 4.19 eV, against a measured 3.35 (as quoted in Allen's thesis, University of Canterbury, 2008) and 4.88 (as quoted by Mock et al., Physical Review B 96, 245205, 2017), so hole barriers are probably too low. So these values are this method's, and aren't known to be a real contact's.", "properties": {}}, "no_result": "2 of its 2 cells gave no result, as their electrons didn't reach self-consistency, their distances or energies were impossible, or their runs were lost.", "run_times": ["structure search with the learned potential PET-MAD, 5 runs (105 to 219 atoms): 480 to 1,162 s each on 16 vCPUs (AMD EPYC, Intel Xeon)."]}